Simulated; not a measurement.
{"formula": "YScRuRh", "space_group": "P4mm", "property": "optical response and colour of a metal", "method": {"name": "r²SCAN", "program": "dft", "known_error": "In our tests on 21 metals, its reflectance near 633 nm missed the measured one by 4 percentage points in the median, but by 19 to 28 in copper, TiN and AuAl₂, and in an earlier test by 38 in VN."}, "notes": ["The spectrum is that of independent particles, without local fields or spin–orbit coupling. The free electrons' damping isn't calculated, but taken as 0.1 eV. The transitions between bands are smeared by 0.1 eV, and their lifetimes, which would smooth peaks and dips, are left out.", "A reflectance is a flat surface's at normal incidence, and the colour is that of its mirror reflection in daylight. They and ε are means over polarisations. The film is free-standing and has that mean ε, and the sunlight is AM1.5G. The sphere is far smaller than the wavelength, and a value for a range is a mean over photon energy. The dip is the lowest clear local minimum from 390 to 750 nm, and its place is only rough.", "The lowest plasmon is taken as the first energy at which ε₁ rises through zero with an ε₂ under 2, or under 5 if that zero is sharp. The strongest peak of energy loss can lie far higher. Over 8 eV ε₁ often grazes zero, so the plasmon can be many eV wide, and another zero could have counted. Its energy hasn't been tested against measurement."], "values": {"unscreened_plasma_energy_of_free_electrons_eV": 5.56, "least_unscreened_plasma_energy_over_polarisations_eV": 5.46, "polarisation_of_plasmon_and_onset": "none, as they are those of the mean ε", "lowest_plasmon_eV": 10.97, "interband_onset_eV": null, "reflectance_percent": {"450 nm": 37, "550 nm": 43, "633 nm": 50, "650 nm": 52}, "permittivity_at_633_nm": {"ε1": -2.4, "ε2": 12}, "dip_in_reflectance": {"wavelength_nm": 430, "reflectance_percent": 36}, "interband_ε2": {"0.5 eV": 61, "0.75 eV": 39, "1 eV": 22, "1.25 eV": 19, "1.5 eV": 14, "2 eV": 11, "3 eV": 10, "5 eV": 10}, "plasmonic_quality_−ε1/ε2_at_633_nm": 0.2, "colour_CIELAB": {"L*": 72, "a*": 2, "b*": 7, "C*": 8}, "sunlight_absorbed_by_an_opaque_piece_percent": 41, "daylight_through_a_10_nm_film_percent": 37, "width_of_hyperbolic_range_eV": 0.0, "absorption_of_a_small_sphere_in_water_um2_per_um3": {"400 to 700 nm": 19, "700 to 1350 nm": 6.9}, "mean_interband_ε2_from_800_to_2500_nm": 29}, "structure": {"cell": {"a": 3.302, "c": 6.607}, "sites": [["Y", "1a", 0, 0, 0], ["Sc", "1a", 0, 0, 0.4915], ["Ru", "1b", 0.5, 0.5, 0.2635], ["Rh", "1b", 0.5, 0.5, 0.7309]], "relaxed_in": "r²SCAN", "starting_structure": "a calculated one from the Alexandria database"}, "ground_state": {"method": "r²SCAN", "program": "dft", "energy_above_hull_meV_per_atom": 29, "magnetic_order": "none"}, "notes_on_the_results": {"notes": ["The free electrons' plasma energy is 5.56 eV (5.5 across c and 5.7 along c). The mean ε₁ first rises through zero at 2.13 eV, but with an ε₂ of 11 that is too damped to count as a plasmon. The lowest zero that is sharp, or has little loss, is the plasmon at 10.97 eV.", "Up to 8 eV, the mean ε₂ of the transitions between bands has a local peak of 18 at 4.3 eV. It is already over 1 at 0.3 eV, the lowest energy that is looked at, so no onset is given. A clear window, in which it stays under 1 just above the plasmon, is looked for only where the plasmon lies under 5 eV.", "At 633 nm, depending on the polarisation, it reflects 49% across c and 54% along c, a contrast of 5 points.", "The absorption of a small sphere of it in water has no strong, clear peak between 0.5 and 5 eV, but rises to 52 μm² per μm³ by 5 eV. The sphere's plasmon needs ε₁ near −3.5 and a small ε₂.", "From 4.19 eV to 4.34 eV, ε₁ is negative for one polarisation and positive for another, and that is the widest of several such stretches. But to count as hyperbolic it has to be larger in size than ε₂ in both, and no such range is 0.05 eV wide. Within that stretch it comes nearest at 4.25 eV, where ε is 0.94 + 17i across c and −1.1 + 19i along c."]}, "run_times": {"this_property": ["r²SCAN single point with independent-particle optics (4 atoms, 810 k-points, 405-point k-mesh for the optics, 70 bands, k·p interpolation between the k-points): 45 s on 4 vCPUs (AMD EPYC)."]}}